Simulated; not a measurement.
{"formula": "Na3Cr3SnSe8", "space_group": "R-3m", "property": "magnetic ground state among collinear orders", "method": {"name": "r²SCAN", "program": "dft", "known_error": "On insulators without a U in our tests, it told rightly whether a magnet has a net moment or is an antiferromagnet in 124 of 135, missed measured ordered moments by 0.4 μB on average, and gave an order to 9 of 22 that really have none. Its competing phases and elements may have used any of our builds. Put on one zero, their energies agreed within 0.13 meV per atom in nine of ten, but about one magnetic run in fifty ended in another state."}, "notes": ["The moments are spins alone, and a site's is that within a sphere whose radius is about 0.4 of its atom's shortest bond.", "A label such as Se1 counts that element's sites, in the structure's order.", "The values with spin–orbit coupling rest on a further run, with no atom moved and the spins started along c. All the others leave it out.", "The ground state's two gaps alone don't show whether spin–orbit coupling has inverted the bands."], "caution": "Some of these results are doubtful; see the notes after them.", "values": {"magnetic_order": "ferromagnetic", "kind_of_order_is_decided_in_this_method": false, "net_moment_μB_per_formula_unit": 9.0, "magnetisation_T": 0.31, "site_moments_μB": {"Cr": 2.95, "Sn": 0.05, "Se1": -0.1, "Se2": -0.06}, "with_spin_orbit": {"sizes_of_spin_moments_μB": {"Cr": 2.95}, "net_spin_moment_μB_per_formula_unit": 9.0}, "without_it_on_the_same_k_points": {"sizes_of_spin_moments_μB": {"Cr": 2.95}, "net_spin_moment_μB_per_formula_unit": 9.0}, "list_of_orders": [{"order": "parallel spins", "energy_meV_per_magnetic_atom": 0}, {"order": "spins opposed in none of the Cr–Cr pairs at 3.77 Å, none at 6.53 Å and all at 7.20 Å", "energy_meV_per_magnetic_atom": 0.0}, {"order": "spins opposed in 1/3 of the Cr–Cr pairs at 3.77 Å, 2/3 at 6.53 Å and 1/6 at 7.20 Å", "energy_meV_per_magnetic_atom": 1.1}, {"order": "spins opposed in 1/3 of the Cr–Cr pairs at 3.77 Å, 2/3 at 6.53 Å and 1/3 at 7.20 Å", "energy_meV_per_magnetic_atom": 1.3}]}, "structure": {"cell": {"a": 7.535, "c": 20.605}, "sites": [["Na", "9d", 0.5, 0, 0.5], ["Cr", "9e", 0.5, 0, 0], ["Sn", "3a", 0, 0, 0], ["Se", "6c", 0, 0, 0.2664], ["Se", "18h", 0.1591, 0.8409, 0.5967]], "relaxed_in": "r²SCAN", "starting_structure": "a calculated one from the Alexandria database"}, "ground_state": {"method": "r²SCAN", "program": "dft", "energy_above_hull_meV_per_atom": 2}, "notes_on_the_results": {"notes": ["By their coarse meshes of k-points, the list's energies can be several meV off.", "The magnetic order is undecided, since the lowest states are too close to rank with confidence. One of them has opposed spins and no net moment, and the values are for another.", "This is the lowest state found from eight collinear starts. The list's distances and energies, per Cr, are from rougher runs with fewer k-points, on the structure relaxed from parallel spins. With the full k-points, and relaxed only where that promised a gain, the best other state lies within 0.1 meV per Cr of it. The gap depends on the order: in r²SCAN and on the same k-points, another state, with opposed spins and no net moment, has a gap that is 0.12 eV wider. In the rougher runs, an opposed order at +1.3 meV per Cr has a gap in r²SCAN that is 0.58 eV wider than parallel spins'. The list leaves out further states, from +21 up.", "Calculated moments can open a gap as narrow as this crystal's in one that is really a metal, as r²SCAN's do in TaSe₂, though a real gap may also be wider."]}}